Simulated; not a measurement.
{"formula": "Sr7Zr(BO3)6", "space_group": "R-3", "property": "point defect", "of": {"defect": "N on O's site", "site": ["O", "18f", 0.0423, 0.1575, 0.3837]}, "method": {"name": "DD-RSH-CAM supercell at one k-point, with the atoms held where r²SCAN left them after a search in PBEsol, and corrected for its size", "program": "VASP 6.6.1, with our DFT code for the band gap and the permittivities, and pydefect 0.10.1 for the correction", "known_error": "Four deep acceptors' levels were 0.4 to 1.2 eV deeper than measured."}, "notes": ["VASP then ran DD-RSH-CAM on three of the defect's structures and on the perfect cell, with the atoms held. Those are the states that were stable in r²SCAN or might become so, and the hybrid hasn't tested any other charge. The valence-band top is the perfect cell's highest level, moved by r²SCAN's step from its k-point to the true top, and the gap of 8.1 eV is DD-RSH-CAM's by our DFT code. DD-RSH-CAM's share of exact exchange falls from 100% at short range to 33% at long range, which is the inverse of the crystal's electronic permittivity, and is half way between at 0.3 Å. Where a band edge is made of d levels whose shell isn't full, DD-RSH-CAM's gap can be far too wide: by 1 to 3 eV in the monoxides from MnO to NiO (Liu et al., 2020, J. Phys.: Condens. Matter 32, 015502). In our tests it is 0.7 eV too wide in TiO₂, whose shell is empty, and in LiCoO₂, whose cobalt has no moment, it is 6.5 eV where HSE06 gives 4.2.", "Only the nearest neighbours are listed, so longer bonds may be left out.", "The remaining notes are on the crystal's structure and ground state.", "The gap in r²SCAN is typically 20 to 30% too narrow, by our tests."], "caution": "Some of these results are doubtful; see the notes after them.", "values": {"host_band_gap_eV": 8.07, "stable_charges": [1, 0, -1], "transition_levels": [{"charges": "+1/0", "above_valence_band_eV": 1.98, "below_conduction_band_eV": 6.1}, {"charges": "0/-1", "above_valence_band_eV": 3.87, "below_conduction_band_eV": 4.2}]}, "structure": {"cell": {"a": 12.511, "c": 9.448}, "sites": [["Sr", "3a", 0, 0, 0], ["Sr", "18f", 0.0415, 0.4618, 0.3177], ["Zr", "3b", 0, 0, 0.5], ["B", "18f", 0.055, 0.1997, 0.2426], ["O", "18f", 0.0093, 0.7441, 0.7973], ["O", "18f", 0.0423, 0.1575, 0.3837], ["O", "18f", 0.0501, 0.8678, 0.1564]], "relaxed_in": "r²SCAN", "starting_structure": "a calculated one from the Materials Cloud three-dimensional crystals database, as copied in the data set Massive Atomic Diversity"}, "ground_state": {"method": "r²SCAN", "program": "our DFT code", "energy_above_hull_meV_per_atom": 0, "magnetic_order": "none"}, "notes_on_the_results": {"notes": ["Charges from +1 to −1 were calculated, in a supercell of 64 atoms whose images lie 9.6 Å apart. There, at one mean-value k-point, away from Γ, VASP relaxed eleven defect structures with PBEsol, and then, with r²SCAN, the best at each charge that the defect held. A relaxation stops, often at its first step in the second functional, once it is predicted to gain under 4 meV more in the first or 8 meV in the second, and that gain is counted. One that runs out of steps may have up to 50 meV left. The size correction (after Kumagai and Oba) uses a static permittivity of 10.5 to 11.0 by axis. Of three sites it is on the one that is lowest at a charge of −1, by 0.88 and 1.05 eV in PBEsol. Its other charges were started only there, and on another site its levels may differ.", "As the Fermi level rises through the gap, the defect's charge goes from +1 to 0, then −1. (+1/0) lies 1.98 eV above the valence-band top and 6.10 eV below the conduction-band bottom. (0/−1) lies 3.87 eV above the valence-band top and 4.20 eV below the conduction-band bottom.", "Counting from the valence-band top, the study from r²SCAN's energies, in HSE06's gap of 5.9 eV, has (+1/0) at 0.62 eV; (0/−1) at 2.26 eV. That puts (+1/0) 5.24 eV and (0/−1) 3.61 eV below HSE06's conduction-band bottom.", "At a charge of −1, it has 1 B at 1.44 Å and 1 Zr at 1.98 Å, where O had 1 B at 1.41 Å and 1 Zr at 2.08 Å. At a charge of 0, with one unpaired electron and 76% of the atoms' spin on one N, it has 1 B at 1.44 Å and 1 Zr at 2.15 Å, where O had 1 B at 1.41 Å and 1 Zr at 2.08 Å. At a charge of +1, it has 1 B at 1.41 Å and 1 O at 1.70 Å, where O had 1 B at 1.41 Å and 1 Zr at 2.08 Å (of which 1 Zr is now 2.33 Å away), and lies 0.3 Å off the site.", "At a charge of +1, DD-RSH-CAM leaves a force of 1.2 eV/Å, net of any in the perfect cell, on an atom, so that state might gain up to some tenths of an eV by relaxing.", "In the study in r²SCAN, the last hole at a charge of +1 is bound hardly more deeply, if at all, than one that traps itself in the perfect crystal, which gains 1.04 eV with its self-interaction avoided. So it may belong or pass to the host, and that charge may not be stable."]}, "run_times": {"this_property": ["Our DFT code, r²SCAN DFPT permittivity and Born charges with their ground state (32 atoms, 3×3×3 k-mesh, further k-points of its own for the field's response): 18 s on 16 vCPUs (AMD EPYC).", "Our DFT code, RPA@r²SCAN dielectric matrix at one q-point with its ground state (32 atoms, 1 k-point, 1,781 empty bands, 150 eV screening cutoff): 39 s on 16 vCPUs (AMD EPYC).", "Our DFT code, DD-RSH-CAM single point (32 atoms, 3×3×3 k-mesh): 1.7 min on 16 vCPUs (AMD EPYC).", "Our DFT code, DD-RSH-CAM's screened stand-in single point with band energies (32 atoms, 3×3×3 k-mesh, bands at 1 k-point): 1.8 min on 16 vCPUs (AMD EPYC).", "Our DFT code, r²SCAN single point (32 atoms, 3×3×3 k-mesh): 14 s on 4 vCPUs (AMD EPYC).", "Our DFT code, HSE06 single point with band energies (32 atoms, 3×3×3 k-mesh, bands at 1 k-point): 97 s on 16 vCPUs (AMD EPYC).", "Our DFT code, r²SCAN single point with band energies (32 atoms, 54 k-points, bands at 4 k-points): 9 s on 16 vCPUs (AMD EPYC).", "Our DFT code, r²SCAN DFPT Γ-point phonons, permittivity and Born charges with their ground state (32 atoms, 3×3×3 k-mesh, further k-points of its own for the field's response): 60 s on 16 vCPUs (AMD EPYC).", "pydefect, finite-size charge corrections, 12 runs: 2 to 3 s each on 4 vCPUs, summing to 27 s.", "Its runs, timed or not, include those on the perfect crystal, and the semilocal search for the defect's structures."]}}